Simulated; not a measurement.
{"material": "amorphous Ge₄₀Se₆₀", "family": "selector and phase-change alloys", "design": {"base": "Ge", "second": "Se", "second_percent": 60, "third": null, "third_percent": 0, "fourth": null, "fourth_percent": 0}, "nominal_atomic_percent": {"Ge": 40.0, "Se": 60.0}, "method": "One cell of this glass, which learned potentials quenched from the melt and DFT then relaxed. One cell's values scatter about the glass's. The melts were cooled under a load, which was chosen to bring six trial glasses near their measured densities. So fast a quench leaves more disorder than a real glass has, and the composition may really crystallise or unmix. VASP then calculated the cells in r²SCAN+rVV10 at one k-point, without spin. A cell counts as relaxed if no force is over 0.15 eV/Å. A learned potential proposes how the ions follow a strain or a field, and directions in which it slides are pinned. That can leave one cell's modulus a fifth too high. The moduli are Voigt's averages, an upper bound. Neighbours are counted within 0.4 Å of the sum of their covalent radii but not across four-membered rings, and their means are over the atoms. The mean bond length averages each kind of bond's median. The formation energy is from the elements' crystals and molecules, whose runs had their own cutoff and k-meshes, with no correction. The electrons' responses are plain r²SCAN's. The spectrum is of independent electrons on a finer mesh, with the empty bands raised by HSE06's shift. Tauc's line is fitted where α is 100,000 to 400,000 per cm. The index is at 1550 nm, from that spectrum alone. The index leaves out the defects' absorption, below the Tauc gap or under 0.25 eV in r²SCAN. A nearly gapless cell's index can be a fifth from the others'.", "check_against_measurements": {"summary": "Against measurements on chalcogenide films and glasses, this method's mean error, and its root-mean-square error in a change, were: density 3% low and 4% (32 cases, and 1 with no value); Young's modulus 14% low and 20% (32 cases); index 7% high and 11% (18 cases); dielectric constant κ 4% high and 24% (8 cases, and 2 with no value); Tauc gap 22% low and 29% (27 cases). Over amorphous materials of all sorts, they were 1% high and 2% for 50 bond lengths, and 1% high and 13% for 53 coordination numbers. Between like materials the Tauc gap did no better than predicting no change. There were too few cases to judge dielectric constant κ. No formation energy or thermal conductivity was compared.", "properties": {"density": {"bar": "met", "least_change_taken_as_resolved": "10%"}, "Young's modulus": {"bar": "missed, with an error in a change of 20%, against a bar of 13% and 44% for predicting no change", "least_change_taken_as_resolved": "22%"}, "refractive index": {"bar": "missed, with an error in a change of 11%, against a bar of 3.5% and 22% for predicting no change", "least_change_taken_as_resolved": "13%"}, "mean bond length": {"bar": "missed, with an error in a change of 2.7% among films, against a bar of 2% and 22% for predicting no change", "least_change_taken_as_resolved": "4%"}, "mean coordination number": {"bar": "missed, with an error in a change of 13% (15% among films), against a bar of 10% and 69% for predicting no change", "least_change_taken_as_resolved": "17%"}}, "failed": {"Tauc gap, between like materials": "an error in a change of 29%, against a bar of 9% and 24% for predicting no change"}}, "atoms_in_the_cell": {"Ge": 40, "Se": 60}, "density_g_per_cm3": 4.531, "youngs_modulus_gpa": 25.193, "mean_coordination": 2.7, "mean_bond_length_angstrom": 2.408, "formation_energy_ev_per_atom": -0.189, "static_dielectric_constant": 14.042, "refractive_index": 2.815, "tauc_gap_ev": 1.33, "bulk_modulus_gpa": 17.387, "shear_modulus_gpa": 10.009, "electronic_dielectric_constant": 7.615, "hse06_gap_between_levels_at_gamma_ev": 1.635, "failures": [], "structure_from_the_learned_potential": {"cubic_cell_side_angstrom": 14.064, "positions_angstrom": {"Ge": [[7.811, 4.348, 1.858], [9.874, 0.074, 11.074], [6.191, 1.96, 7.471], [10.894, 10.291, 3.661], [6.432, 3.974, 9.82], [7.205, 7.261, 5.894], [7.235, 10.588, 7.83], [2.362, 7.96, 7.578], [8.573, 9.543, 13.488], [2.002, 3.055, 8.257], [7.907, 1.06, 4.457], [9.9, 3.615, 11.179], [12.671, 12.75, 3.998], [0.711, 13.315, 2.767], [1.966, 13.438, 13.383], [6.483, 10.948, 13.498], [13.658, 8.3, 1.614], [3.84, 5.42, 1.265], [4.434, 13.147, 2.601], [3.085, 10.018, 0.67], [1.405, 2.833, 12.437], [6.182, 7.71, 1.02], [2.264, 8.912, 9.827], [10.466, 7.346, 11.121], [12.99, 7.628, 4.844], [1.448, 5.911, 2.84], [2.811, 0.671, 7.441], [5.447, 7.607, 9.004], [10.176, 2.0, 0.456], [7.418, 13.49, 10.495], [0.44, 4.705, 6.216], [5.997, 12.89, 6.154], [2.233, 11.592, 7.736], [8.707, 10.743, 4.862], [10.419, 1.543, 4.284], [2.632, 2.128, 1.842], [10.288, 10.772, 10.692], [2.014, 5.047, 10.314], [9.433, 5.121, 4.418], [13.481, 9.019, 11.987]], "Se": [[2.42, 11.665, 2.87], [7.568, 12.731, 3.906], [14.015, 13.558, 0.549], [13.437, 5.064, 4.113], [5.398, 11.048, 1.59], [1.13, 13.262, 6.497], [10.623, 10.636, 13.069], [7.633, 3.016, 11.627], [1.026, 8.336, 3.561], [0.037, 10.036, 0.193], [13.65, 3.079, 7.612], [9.998, 5.209, 2.104], [10.542, 14.047, 13.407], [9.486, 11.108, 7.03], [0.032, 6.14, 0.852], [7.917, 11.036, 10.322], [6.488, 5.446, 0.169], [1.625, 1.211, 3.77], [10.87, 3.963, 13.324], [2.811, 9.865, 6.21], [8.299, 8.613, 1.608], [6.709, 9.512, 4.901], [4.394, 3.429, 2.653], [4.217, 6.534, 7.275], [7.883, 2.058, 1.2], [7.34, 4.063, 7.625], [11.495, 12.643, 10.059], [4.659, 7.339, 2.736], [2.858, 11.422, 12.669], [0.245, 6.893, 7.312], [0.81, 3.058, 0.683], [7.878, 0.318, 7.11], [4.684, 1.186, 5.744], [1.616, 7.621, 11.637], [11.976, 0.279, 5.591], [10.846, 1.905, 9.892], [3.791, 0.498, 0.479], [11.125, 12.195, 2.276], [5.593, 5.993, 10.757], [5.214, 8.788, 13.116], [10.59, 3.509, 5.679], [3.427, 3.937, 12.038], [4.563, 9.617, 9.935], [12.657, 10.665, 5.235], [13.981, 4.114, 11.216], [6.333, 13.141, 12.705], [11.435, 8.188, 2.57], [12.087, 7.107, 12.766], [11.105, 8.933, 9.464], [3.975, 12.962, 8.669], [2.659, 4.018, 6.028], [4.917, 2.144, 9.478], [10.171, 5.448, 9.705], [1.38, 0.64, 11.479], [7.66, 8.12, 8.317], [11.72, 1.843, 2.271], [9.704, 7.122, 5.603], [7.094, 4.597, 4.11], [8.284, 7.749, 11.951], [0.852, 10.78, 9.485]]}}, "structure_relaxed_by_dft": {"cubic_cell_side_angstrom": 14.096, "positions_angstrom": {"Ge": [[7.817, 4.348, 1.893], [9.86, 0.084, 11.081], [6.192, 1.906, 7.501], [10.906, 10.319, 3.656], [6.411, 3.964, 9.844], [7.285, 7.335, 5.913], [7.266, 10.707, 7.847], [2.414, 7.97, 7.589], [8.587, 9.476, 13.563], [1.951, 3.068, 8.314], [7.948, 1.068, 4.446], [9.845, 3.625, 11.203], [12.717, 12.794, 4.001], [0.723, 13.337, 2.802], [2.027, 13.435, 13.462], [6.56, 10.928, 13.616], [13.66, 8.377, 1.576], [3.738, 5.463, 1.364], [4.452, 13.187, 2.628], [3.194, 9.983, 0.686], [1.457, 2.803, 12.463], [6.182, 7.643, 1.076], [2.315, 8.898, 9.847], [10.433, 7.359, 11.115], [13.047, 7.695, 4.838], [1.406, 5.959, 2.78], [2.825, 0.679, 7.445], [5.504, 7.619, 8.975], [10.183, 2.022, 0.445], [7.38, 13.56, 10.592], [0.455, 4.726, 6.213], [5.933, 12.908, 6.063], [2.256, 11.592, 7.737], [8.74, 10.802, 4.85], [10.457, 1.583, 4.248], [2.626, 2.127, 1.874], [10.274, 10.795, 10.743], [2.032, 5.057, 10.328], [9.445, 5.181, 4.426], [13.526, 8.985, 11.939]], "Se": [[2.439, 11.709, 2.906], [7.642, 12.789, 3.826], [0.004, 13.605, 0.567], [13.479, 5.13, 4.11], [5.438, 11.056, 1.662], [1.077, 13.287, 6.61], [10.59, 10.615, 13.13], [7.587, 3.003, 11.683], [1.054, 8.394, 3.497], [0.02, 10.036, 0.076], [13.614, 3.19, 7.657], [9.998, 5.235, 2.104], [10.612, 0.04, 13.393], [9.536, 11.18, 7.024], [14.059, 6.2, 0.822], [7.908, 11.102, 10.344], [6.48, 5.4, 0.19], [1.592, 1.226, 3.797], [10.81, 4.01, 13.35], [2.814, 9.869, 6.196], [8.304, 8.576, 1.657], [6.743, 9.558, 4.88], [4.336, 3.467, 2.732], [4.28, 6.555, 7.217], [7.909, 2.019, 1.309], [7.378, 3.989, 7.674], [11.532, 12.658, 10.175], [4.692, 7.303, 2.84], [2.975, 11.45, 12.736], [0.267, 6.946, 7.277], [0.85, 3.09, 0.665], [7.843, 0.211, 7.142], [4.718, 1.215, 5.699], [1.639, 7.605, 11.668], [12.051, 0.346, 5.553], [10.807, 1.942, 9.884], [3.835, 0.538, 0.494], [11.156, 12.237, 2.276], [5.57, 5.999, 10.735], [5.185, 8.728, 13.231], [10.601, 3.563, 5.676], [3.463, 3.953, 12.062], [4.608, 9.598, 9.968], [12.686, 10.712, 5.235], [14.044, 4.035, 11.209], [6.535, 13.158, 12.93], [11.444, 8.222, 2.562], [12.149, 7.04, 12.656], [11.07, 8.964, 9.463], [4.049, 12.943, 8.593], [2.653, 3.98, 6.043], [4.878, 2.157, 9.493], [9.998, 5.468, 9.72], [1.445, 0.585, 11.548], [7.718, 8.205, 8.305], [11.755, 1.856, 2.231], [9.778, 7.174, 5.641], [7.095, 4.691, 4.128], [8.25, 7.754, 11.977], [0.901, 10.775, 9.511]]}}, "run_times": ["melt and quench on a learned NEP in LAMMPS, and an anneal on PET-MAD-S 1.6, 6 runs (100 atoms): 774 to 871 s each on 4 vCPUs (AMD EPYC, Intel Xeon).", "r²SCAN+rVV10 relaxation in VASP, 6 runs (100 atoms): 410 to 1,213 s each on 16 vCPUs (AMD EPYC, Intel Xeon).", "r²SCAN response to a field in VASP, 4 runs (100 atoms): 909 to 3,490 s each on 16 vCPUs (AMD EPYC, Intel Xeon).", "r²SCAN+rVV10 force constants in VASP, 4 runs (100 atoms): 427 to 742 s each on 16 vCPUs (AMD EPYC, Intel Xeon).", "r²SCAN+rVV10 elastic constants in VASP, 6 runs (100 atoms): 644 to 2,364 s each on 16 vCPUs (AMD EPYC, Intel Xeon).", "HSE06 levels in VASP, 4 runs (100 atoms): 181 to 262 s each on 16 vCPUs (AMD EPYC, Intel Xeon).", "r²SCAN optical spectrum in VASP, 4 runs (100 atoms): 479 to 641 s each on 16 vCPUs (AMD EPYC, Intel Xeon)."]}